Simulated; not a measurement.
{"formula": "CoTiO3", "space_group": "R-3", "property": "relaxed structure and ground state", "method": {"name": "revPBE+D3", "program": "dft", "in_general": "The crystal is relaxed with density functional theory in a plane-wave PAW code, using revPBE+D3, with spin. That is revPBE, a GGA functional, with the D3(BJ) correction for dispersion forces. DFT starts from a learned potential's guess (PET-MAD or PET-OMat) where that lies near the starting structure, and from the starting structure too where the guess goes far. A few collinear magnetic orders are tried wherever a moment survives, and the relaxation keeps the starting symmetry unless such an order lowers it. All this is at 0 K, for perfectly ordered crystals, without zero-point energy, spin–orbit coupling or a Hubbard U."}, "caution": "Some of these results are doubtful; see the notes after them.", "structure": {"cell": {"a": 5.071, "c": 13.928}, "sites": [["Co", "6c", 0, 0, 0.1432], ["Ti", "6c", 0, 0, 0.355], ["O", "18f", 0.0173, 0.3669, 0.9206]], "relaxed_in": "revPBE+D3", "starting_structure": "a measured one from the Crystallography Open Database", "before_relaxation": {"space_group": "R-3", "cell": {"a": 5.065, "c": 13.92}, "sites": [["Co", "6c", 0, 0, 0.1451], ["Ti", "6c", 0, 0, 0.3535], ["O", "18f", 0.0203, 0.3777, 0.9217]]}}, "values": {"volume_Å3_per_atom": 10.34, "density_g_per_cm3": 4.97, "formation_energy_eV_per_atom": -2.018, "band_gap_eV": 0.36, "least_direct_gap_eV": 0.42, "magnetic_order": "antiferromagnetic", "net_spin_moment_μB_per_formula_unit": 0.0, "largest_atomic_spin_moment_μB": 2.43}, "measured": ["Measured at an unlisted temperature: a = 5.065 Å and c = 13.920 Å (Newnham et al., Acta Crystallographica 17, 240, 1964; COD 2310633). The relaxed volume is 0.3% larger. In the measured cell, the relaxed fractional coordinates put every atom within 0.06 Å of its measured place."], "notes_on_the_results": {"notes": ["Relaxed CoTiO₃: space group R-3, 10 atoms in the primitive cell, 10.34 Å³ per atom, 4.97 g/cm³", "Neighbours: Co has 6 O (3 at 2.02 and 3 at 2.20 Å) [CoO₆ octahedron, angles 76 to 102°]. Ti has 6 O (3 at 1.88 and 3 at 2.10 Å) [TiO₆ octahedron, uneven bonds, angles 80 to 103°]. O has 2 Ti at 1.88 and 2.10 Å and 2 Co at 2.02 and 2.20 Å. The shortest Co–Ti distance is 2.95 Å, Ti–Ti 2.99 Å and Co–Co 3.00 Å.", "Formation energy: −2.018 eV per atom, from ferromagnetic hcp Co (space group P6_3/mmc), ω-Ti (space group P6/mmm; revPBE+D3 puts this form 19 meV per atom lower than hcp Ti) and O₂ molecules.", "D3's coefficients for Co aren't steady in this crystal. As its lengths go from 85% to 102%, their change moves D3's energy by 48 meV per atom, by the program s-dftd3. In our tests of HSE06+D3, crystals in which it moved by over 8 meV per atom typically came out 2% larger in volume than in r²SCAN+rVV10, and others 3% smaller. So this cell and its energy may be false.", "Magnetism: antiferromagnetic, with no net moment. Spins are parallel out to 3.00 Å, and opposed in all of the Co–Co pairs at 3.99 Å and in none at 5.07 Å. The moments within atomic spheres, whose radii are about 0.4 of each atom's shortest bond and so grow with it, are Co ±2.43, Ti ±0.05, O ±0.08 μB.", "This is the lowest state found from nine collinear starts. On the structure relaxed from parallel spins, rougher runs with fewer k-points give the states these energies in meV per Co, by the share of Co–Co pairs that are opposed: this order (none at 3.00 Å and all at 3.99 Å), −6.1; parallel, 0; 1/3 at 3.00 Å and none at 3.99 Å, +12.3; 1/3 at 3.00 Å and all at 3.99 Å, +13.4; all at 3.00 Å and all at 3.99 Å, +45. With the full k-points, and relaxed only where that promised a gain, this state lies 6.0 meV per Co below parallel spins. Relaxing this order promised next to no gain, so its structure is the one to which the parallel start relaxed. The list leaves out further states, from +27 up.", "Band gap (revPBE+D3): 0.36 eV, indirect. The least direct gap is 0.42 eV. That is in the zone of the magnetic cell, which is twice as large as the crystal's primitive cell and folds its bands."], "on_the_method": {"caveats": ["D3's coefficients for Co aren't steady in this crystal. As its lengths go from 85% to 102%, their change moves D3's energy by 48 meV per atom, by the program s-dftd3. In our tests of HSE06+D3, crystals in which it moved by over 8 meV per atom typically came out 2% larger in volume than in r²SCAN+rVV10, and others 3% smaller. So this cell and its energy may be false.", "D3's coefficients change steeply with this crystal's size, which may have given it a false cell, energy, modulus or magnetic order."]}}, "run_times": {"this_calculation": ["revPBE+D3 single point, 9 runs: from 1 s (10 atoms, 5×5×5 k-mesh, light settings) to 56 s (10 atoms, 8×8×8 k-mesh, spin-polarised) on 4 vCPUs, summing to 2.0 min.", "revPBE+D3 single point, 5 runs (20 atoms, spin-polarised): from 5 s (64 k-points, light settings) to 8 s (256 k-points) on 16 vCPUs, summing to 32 s.", "revPBE+D3 relaxation (10 atoms, 432 k-points, spin-polarised, 22 steps): 4.4 min on 16 vCPUs (Intel Xeon).", "revPBE+D3 single point with band energies, 2 runs (20 atoms, 256 k-points, spin-polarised): 10 s (bands at 26 k-points) and 15 s (bands at 119 k-points) on 16 vCPUs (AMD EPYC).", "s-dftd3, D3 dispersion energies at several volumes (10 atoms): 1 s on 4 vCPUs (AMD EPYC).", "Together these used 94 vCPU-minutes."]}}